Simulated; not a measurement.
{"formula": "CaZr4O9", "space_group": "C2/m", "property": "Seebeck coefficient against doping and temperature", "of": {"carriers": "holes"}, "method": {"name": "Boltzmann equation at a constant relaxation time, on r²SCAN's bands with spin–orbit coupling", "program": "The DFT code and BoltzTraP2 26.3.1", "known_error": "In our only tests with gaps over 1 eV in r²SCAN, on three oxides and TiCoSb, whose gaps reach 2.2 eV, it fell short of all 14 measured coefficients, typically by a third. Our checks add no k-points between the lines that a note describes, so a value can occasionally be off by several times what they show, above all where many bands cross near an edge, as in a supercell."}, "notes": ["Each mass is that of one parabolic band with as many holes and the same conductivity or Seebeck coefficient.", "While one sign of carrier conducts, the coefficient depends on how the relaxation time changes with energy, and not on its length. The second set of values has scattering in proportion to the density of states, which in doped crystals missed measurements by more, nearly always falling short, and sometimes had the wrong sign.", "Doping only moves the Fermi level in the static crystal's bands, which is crude at 10²¹ per cm³. Phonon drag and polarons are left out, and whether the crystal can be so doped or so heated isn't calculated.", "The remaining notes are on the crystal's structure and ground state.", "The gap in r²SCAN is typically 20 to 30% too narrow, by our tests."], "caution": "Some of these results are doubtful; see the notes after them.", "values": {"net_doping_per_cm3": [1e+18, 1e+19, 1e+20, 1e+21], "seebeck_coefficient_microvolt_per_K": {"300 K": [588, 390, 201, 96], "600 K": [737, 539, 345, 184], "900 K": [818, 619, 423, 239]}, "seebeck_coefficient_with_scattering_by_density_of_states_microvolt_per_K": {"300 K": [540, 341, 142, -18], "600 K": [647, 449, 252, 84], "900 K": [723, 525, 328, 150]}, "seebeck_coefficient_by_axis_microvolt_per_K": {"best conducting": {"300 K": [568, 369, 176, 123], "600 K": [760, 562, 368, 195], "900 K": [824, 626, 428, 239]}, "second": {"300 K": [613, 416, 229, 52], "600 K": [704, 506, 313, 159], "900 K": [797, 598, 403, 226]}, "third": {"300 K": [null, null, null, null], "600 K": [null, null, null, null], "900 K": [null, null, null, null]}}, "conductivity_over_relaxation_time_1e18_per_ohm_m_s": {"300 K": [0.0059, 0.058, 0.5, 2.3], "600 K": [0.0027, 0.027, 0.26, 2.0], "900 K": [0.002, 0.02, 0.19, 1.7]}, "conductivity_over_relaxation_time_by_axis_1e18_per_ohm_m_s": {"best conducting": {"300 K": [0.01, 0.1, 0.86, 3.8], "600 K": [0.0041, 0.04, 0.39, 3.4], "900 K": [0.0032, 0.032, 0.31, 2.9]}, "second": {"300 K": [0.0071, 0.07, 0.63, 2.7], "600 K": [0.0037, 0.037, 0.35, 2.3], "900 K": [0.0024, 0.024, 0.23, 2.0]}, "third": {"300 K": [null, null, null, null], "600 K": [null, null, null, null], "900 K": [null, null, null, null]}}, "fermi_level_below_the_valence_band_top_eV": {"300 K": [-0.13, -0.07, -0.01, 0.08], "600 K": [-0.34, -0.22, -0.1, 0.04], "900 K": [-0.56, -0.38, -0.2, -0.01]}, "conductivity_mass_in_electron_masses": {"300 K": [4.8, 4.9, 5.6, 12], "600 K": [10, 11, 11, 14], "900 K": [14, 14, 15, 16]}, "seebeck_mass_in_electron_masses": {"300 K": [2.1, 2.1, 2.1, 3.4], "600 K": [3.3, 3.3, 3.4, 4.2], "900 K": [4.1, 4.1, 4.1, 4.5]}, "highest_power_factor_over_relaxation_time_1e10_W_per_m_K2_s": {"300 K": 2.1, "600 K": 6.7, "900 K": 10}, "doping_at_that_power_factor_per_cm3": {"300 K": 1e+21, "600 K": 1e+21, "900 K": 1e+21}, "seebeck_coefficient_at_that_power_factor_microvolt_per_K": {"300 K": 96, "600 K": 184, "900 K": 239}, "with_a_coefficient_of_at_least_100_microvolt_per_K": {"highest_power_factor_over_relaxation_time_1e10_W_per_m_K2_s": {"300 K": 2.1}, "doping_at_that_power_factor_per_cm3": {"300 K": 1e+20}, "seebeck_coefficient_at_that_power_factor_microvolt_per_K": {"300 K": 178}}, "gap_of_these_bands_eV": 2.38}, "structure": {"cell": {"a": 32.681, "b": 3.473, "c": 6.134, "beta": 92.28}, "sites": [["Ca", "2a", 0, 0, 0], ["Ca", "2d", 0, 0.5, 0.5], ["Zr", "4i", 0.0873, 0, 0.6688], ["Zr", "4i", 0.1919, 0, 0.3962], ["Zr", "4i", 0.2934, 0, 0.1161], ["Zr", "4i", 0.3951, 0, 0.8257], ["O", "4i", 0.0263, 0, 0.6928], ["O", "4i", 0.0727, 0, 0.0606], ["O", "4i", 0.1286, 0, 0.3949], ["O", "4i", 0.182, 0, 0.7578], ["O", "4i", 0.2301, 0, 0.1196], ["O", "4i", 0.2842, 0, 0.4764], ["O", "4i", 0.3314, 0, 0.8397], ["O", "4i", 0.39, 0, 0.1828], ["O", "4i", 0.4318, 0, 0.5612]], "relaxed_in": "r²SCAN", "starting_structure": "a calculated one from the Alexandria database"}, "ground_state": {"method": "r²SCAN", "program": "dft", "energy_above_hull_meV_per_atom": 102, "magnetic_order": "none"}, "notes_on_the_results": {"notes": ["The bands have a gap of 2.38 eV, against a gap of 2.38 eV without spin–orbit coupling.", "The sums count the calculated bands' states within 1.2 eV of the band edges, with BoltzTraP2's limit on the Fermi function's argument (fd._FD_XMAX) set to 60. For the second set, our script finds the mean squared velocity at each energy in bins of 0.005 meV, on up to eight randomly shifted k-meshes.", "BoltzTraP2 interpolated the bands from 505 k-points that symmetry leaves distinct, and misses further points near the edges by about 1 meV. The crystal's lattice planes lie up to 16.3 Å apart, so each k-point near a band edge was put on a line of 16 across the zone, at right angles to those planes. As a check, the sums were repeated with lines of half as many, and with a Fourier series that is smoother from one line to the next, each time with other random shifts. That changes the given tables of Seebeck coefficients and conductivities by 3% or less, with a coefficient's size taken as at least 86 μV/K and at most 500. Any that it changes by over 5%, or doesn't give, is null, as is an axis's coefficient wherever its conductivity is. So is any mass or power factor that rests on one, or itself changes by over 10%, or whose best doping isn't settled.", "The values without an axis are for grains of all orientations side by side. In so low a symmetry the axes are the conductivity's principal ones, which are found anew at each doping and temperature. It can conduct under 5% as well along the third as it does at best, so the coefficient there is of little use.", "The highest power factor is sought among the dopings of 10¹⁷ to 10²¹ per cm³ that give the coefficient the carriers' own sign, and leave the Fermi level within 0.5 eV of the gap. At 300, 600 and 900 K it is still rising at one of those limits. At 300 K its coefficient is under 100 μV/K in size, so the carriers' own conduction of heat would leave a poor thermoelectric.", "The remaining notes are on the crystal's structure and ground state.", "Another structure of this formula, one from the Materials Project in space group C2/c, lies 98 meV per atom below the crystal."]}, "run_times": {"this_property": ["r²SCAN+SOC single point with band energies, 2 runs (28 atoms, 49 k-points): 27 s (bands at 43 k-points) and 76 s (bands at 82 k-points) on 16 vCPUs.", "r²SCAN+SOC single point with band energies, 3 runs (28 atoms, 49 k-points, bands at 138 k-points): 76 s to 2.3 min each on 16 vCPUs, summing to 5.8 min.", "BoltzTraP2, band interpolation and Boltzmann transport, 3 runs (28 atoms, 18 bands): from 37 s (257 irreducible k-points) to 81 s (505 irreducible k-points) on 4 vCPUs (AMD EPYC), summing to 3.2 min.", "Together these used 2.2 vCPU-hours."]}}